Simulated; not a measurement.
{"formula": "InMoO4", "space_group": "C2/c", "property": "effective masses", "method": {"name": "r²SCAN+U without spin–orbit coupling or phonons, as the bare bands' conductivity masses, averaged over each edge's carriers at 300 K", "program": "The DFT code and BoltzTraP2 26.3.1"}, "notes": ["A carrier's mass is the harmonic mean over directions.", "The distance to the next band is the least at one k-point, among the states within 0.1 eV of the edge.", "Spin–orbit coupling on its heavy atoms can change the masses markedly.", "The moments are held in their order, which a real crystal may have lost at 300 K. Another order, even of nearly the same energy, can halve or double a heavy mass.", "Values are capped at 50 mₑ. A heavier mass is only rough, and the interpolation's noise can make it far too light.", "These masses can depend strongly on the U, and with the same U two codes differed by a quarter in one of our tests. Real carriers in such a crystal may hop as small polarons, which are left out.", "The remaining notes are on the crystal's structure and ground state.", "The gap in r²SCAN+U may be too narrow, but a U on Mo or W can also open a gap in a crystal that is really a metal.", "r²SCAN+U can choose the wrong magnetic order, or give one to a crystal that really has none.", "A U can give moments to a compound with one d electron that really has none, as it does the metal SrVO₃, and VO₂, whose ions really pair."], "caution": "Some of these results are doubtful; see the notes after them.", "structure": {"cell": {"a": 6.893, "b": 10.992, "c": 4.949, "beta": 132.54}, "sites": [["In", "4e", 0, 0.1381, 0.25], ["Mo", "4e", 0, 0.6011, 0.25], ["O", "8f", 0.1663, 0.2959, 0.6614], ["O", "8f", 0.2427, 0.4642, 0.2308]], "relaxed_in": "r²SCAN+U (U = 2.7 eV on Mo)", "starting_structure": "a calculated one from the Alexandria database"}, "values": {"electron_mass_mₑ": 3.6, "electron_masses_by_direction_mₑ": {"at 4° from c": 1.3, "at 4° from the normal to the bc plane": 21, "along b": "over 50"}, "electron_density_of_states_mass_mₑ": 6.8, "effective_density_of_conduction_states_at_300_K_per_cm3": 4.5e+20, "distance_to_the_next_conduction_band_of_its_spin_eV": 0.14, "hole_mass_mₑ": 4.0, "hole_masses_by_direction_mₑ": {"normal to the ab plane": 2.2, "along a": 3.6, "along b": "over 50"}, "hole_density_of_states_mass_mₑ": 7.3, "effective_density_of_valence_states_at_300_K_per_cm3": 4.9e+20, "distance_to_the_next_valence_band_of_its_spin_eV": 0.0}, "ground_state": {"method": "r²SCAN+U", "program": "dft", "energy_above_hull_meV_per_atom": 42, "magnetic_order": "antiferromagnetic"}, "notes_on_the_results": {"notes": ["Electrons: 1.31 mₑ at 4° from c, 20.6 at 4° from the normal to the bc plane and 66 along b, with a harmonic mean of 3.62. Their density-of-states mass, with all bands and valleys, is 6.82 mₑ. At the edge's own wavevector, the next band of its spin lies 0.39 eV higher. Among the states within 0.1 eV of the edge, that vertical distance falls to about 0.14 eV.", "Holes: 2.17 mₑ normal to the ab plane, 3.59 along a and 60 along b, with a harmonic mean of 3.97. Their density-of-states mass, with all bands and valleys, is 7.30 mₑ. At the edge's own wavevector, the next band of its spin lies 0.02 eV lower. Among the states within 0.1 eV of the edge, that vertical distance falls to zero.", "The magnetic cell is twice as large as the crystal's primitive cell. That folds the bands, so the next band can be the same one, brought from another wavevector.", "The remaining notes are on the crystal's structure and ground state.", "Another structure of this formula, one from Alexandria in space group Cmmm, lies 33 meV per atom below the crystal.", "A U works against bonds between atoms of Mo or W, and favours moments in their place. In this crystal, atoms of Mo or W have moments, and their polyhedra share edges or faces. Not all such neighbours really bond. But if these do, their moments, their couplings and the gap may be false, and a form with shorter bonds may be more stable. An oxide may also seem much more stable than it is: of 36 with such moments, the U lowered the energy above the hull in 28, and by over 100 meV per atom in 11."], "on_the_method": {"known_error": "We have no test on magnets or on bands as narrow as its electrons' and holes', whose masses depend strongly on the functional and the U, and whose real carriers often hop as small polarons."}}, "run_times": {"this_property": ["r²SCAN+U single point with band energies, 6 runs (24 atoms, 144 k-points, spin-polarised): from 18 s (bands at 1 k-point) to 94 s (bands at 259 k-points) on 16 vCPUs, summing to 5.8 min.", "BoltzTraP2, band interpolation and Boltzmann transport (24 atoms, 10 bands, 586 irreducible k-points): 7 s on 4 vCPUs (AMD EPYC).", "Together these used 94 vCPU-minutes."]}}